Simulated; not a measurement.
{"formula": "BaMgAuGa2", "space_group": "Imm2", "property": "relaxed structure and formation energy", "method": {"name": "r²SCAN", "program": "dft", "known_error": "On alloys and other crystals with few anions or none in our tests, it missed measured formation enthalpies by 0.05 eV per atom and volumes by 1.5% on average. Its competing phases and elements may have used any of our builds. Put on one zero, their energies agreed within 0.13 meV per atom in nine of ten, but about one magnetic run in fifty ended in another state."}, "notes": ["A learned potential took the relaxation's first steps, and DFT finished it. No distortion of lower symmetry was looked for, except any that an order of spins or orbitals brings, so the crystal may be unstable against one.", "The values with spin–orbit coupling rest on a further run, with no atom moved. All the others leave it out.", "The hull is built from a list of measured and predicted phases of these elements, in the same method. Most of those were relaxed by a learned potential and then loosely by DFT, which in a few left the potential's cell as it was.", "In our tests the cohesive energies of 22 transition metals missed by 0.4 eV per atom on average, and a compound carries its elements' errors in proportion.", "The states at the Fermi level are averaged over about 0.1 eV.", "A label such as Ga1 counts that element's sites, in the structure's order.", "The formation energy is relative to bcc Ba, hcp Mg, fcc Au and α-Ga.", "Our list of phases has no other structure of this formula, so none was compared."], "values": {"formation_energy_eV_per_atom": -0.561, "energy_above_hull_meV_per_atom": 30, "cohesive_energy_eV_per_atom": 3.13, "band_gap_eV": 0.0, "states_at_fermi_level_per_eV_per_atom": 0.45, "unenhanced_sommerfeld_coefficient_mJ_per_K2_per_mol_of_atoms": 1.07, "density_g_per_cm3": 6.99, "volume_Å3_per_atom": 23.65, "magnetic_order": "none", "formation_energy_with_spin_orbit_eV_per_atom": -0.568, "band_gap_with_spin_orbit_eV": 0.0, "states_at_fermi_level_with_spin_orbit_per_eV_per_atom": 0.45, "dimensions_of_bonding": 3, "is_polar": true, "nearest_neighbours_Å": {"Ga–Ga": 2.69, "Au–Ga": 2.7, "Mg–Au": 2.71, "Ba–Ga": 3.48}, "neighbours": {"Ba": "8 Ga (4 at 3.48, 2 at 3.65 and 2 at 3.67 Å), 4 Au at 3.48 Å and 4 Mg (2 at 3.62 and 2 at 3.71 Å)", "Mg": "2 Au at 2.71 Å, 6 Ga (2 at 2.76 and 4 at 3.21 Å) and 4 Ba (2 at 3.62 and 2 at 3.71 Å) [distorted cuboctahedron]", "Au": "3 Ga (1 at 2.70 and 2 at 2.78 Å), 2 Mg at 2.71 Å and 4 Ba at 3.48 Å", "Ga1": "2 Ga at 2.69 Å, 1 Au at 2.70 Å, 2 Mg at 2.76 Å and 4 Ba at 3.48 Å", "Ga2": "2 Ga at 2.69 Å, 2 Au at 2.78 Å, 4 Mg at 3.21 Å and 4 Ba (2 at 3.65 and 2 at 3.67 Å) [distorted cuboctahedron]"}, "lowest_mixture_of_other_formulas": [{"formula": "Mg5Au3", "space_group": "I4/mcm", "share_of_atoms": 0.32, "formation_energy_eV_per_atom": -0.542, "structure_is_from": "Alexandria"}, {"formula": "BaGa2", "space_group": "P6/mmm", "share_of_atoms": 0.24, "formation_energy_eV_per_atom": -0.577, "structure_is_from": "the Materials Project"}, {"formula": "BaAuGa", "space_group": "P2_13", "share_of_atoms": 0.24, "formation_energy_eV_per_atom": -0.738, "structure_is_from": "OQMD"}, {"formula": "BaGa4", "space_group": "I4/mmm", "share_of_atoms": 0.2, "formation_energy_eV_per_atom": -0.509, "structure_is_from": "the Materials Project"}], "energy_above_that_mixture_meV_per_atom": 30}, "structure": {"cell": {"a": 4.446, "b": 4.626, "c": 11.5}, "sites": [["Ba", "2a", 0, 0, 0], ["Mg", "2b", 0, 0.5, 0.2519], ["Au", "2a", 0, 0, 0.6177], ["Ga", "2a", 0, 0, 0.3828], ["Ga", "2b", 0, 0.5, 0.7517]], "relaxed_in": "r²SCAN", "before_relaxation": {"source": "a calculated one from the Alexandria database", "space_group": "Imm2", "cell": {"a": 4.517, "b": 4.648, "c": 11.587}, "sites": [["Ba", "2a", 0, 0, 0], ["Mg", "2b", 0, 0.5, 0.253], ["Au", "2a", 0, 0, 0.6198], ["Ga", "2a", 0, 0, 0.3866], ["Ga", "2b", 0, 0.5, 0.7542]]}}, "notes_on_the_results": {"notes": ["No moments survive from a start with parallel spins."]}, "run_times": {"relaxation_and_ground_state": ["The learned potential PET-MAD, first guess at the structure, which DFT may not use (5 atoms): 11 s on 4 vCPUs (AMD EPYC).", "r²SCAN single point, 4 runs (5 atoms): from 8 s (256 k-points, light settings) to 21 s (864 k-points) on 4 vCPUs (AMD EPYC), summing to 51 s.", "r²SCAN relaxation (5 atoms, 320 k-points, 5 steps): 23 s on 4 vCPUs (AMD EPYC).", "r²SCAN relaxation (5 atoms, 864 k-points, 5 steps): 20 s on 16 vCPUs (AMD EPYC).", "r²SCAN single point with band energies (5 atoms, 432 k-points, bands at 326 k-points): 15 s on 16 vCPUs (AMD EPYC).", "r²SCAN single point with density of states (5 atoms, 147 k-points, 1,176-point k-mesh for the density of states): 24 s on 4 vCPUs (AMD EPYC).", "r²SCAN+SOC single point with density of states (5 atoms, 147 k-points, 1,176-point k-mesh for the density of states): 26 s on 16 vCPUs (AMD EPYC).", "Together these used 24 vCPU-minutes."]}}